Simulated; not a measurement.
{"formula": "LuIr", "space_group": "Pm-3m", "property": "relaxed structure and ground state", "method": {"name": "optB88-vdW", "program": "VASP 6.6.1", "in_general": "The crystal is relaxed with density functional theory in VASP, a plane-wave PAW code, using optB88-vdW, a nonlocal van der Waals functional, with spin. DFT starts from a learned potential's guess (PET-MAD or PET-OMat) where that lies near the starting structure, and from the starting structure too where the guess goes far. A few collinear magnetic orders are tried wherever a moment survives, and the relaxation keeps the starting symmetry unless such an order lowers it. All this is at 0 K, for perfectly ordered crystals, without zero-point energy, spin–orbit coupling or a Hubbard U. VASP gives the energies, forces and stresses, and our own optimiser moves the atoms and the cell, with the stress corrected for the finite cutoff."}, "structure": {"cell": {"a": 3.352}, "sites": [["Lu", "1a", 0, 0, 0], ["Ir", "1b", 0.5, 0.5, 0.5]], "relaxed_in": "optB88-vdW", "starting_structure": "a measured one from the Crystallography Open Database", "before_relaxation": {"space_group": "Pm-3m", "cell": {"a": 3.332}, "sites": [["Lu", "1a", 0, 0, 0], ["Ir", "1b", 0.5, 0.5, 0.5]]}}, "values": {"volume_Å3_per_atom": 18.84, "density_g_per_cm3": 16.18, "formation_energy_eV_per_atom": -1.005, "band_gap_eV": 0.0, "magnetic_order": "none"}, "measured": ["Measured at an unlisted temperature: a = 3.332 Å (Dwight et al., Acta Crystallographica 18, 835, 1965; COD 2310895). The relaxed volume is 1.8% larger."], "notes_on_the_results": {"notes": ["Relaxed LuIr: space group Pm-3m, 2 atoms in the primitive cell, 18.84 Å³ per atom, 16.18 g/cm³", "Neighbours: Lu has 8 Ir at 2.90 Å and 6 Lu at 3.35 Å. Ir has 8 Lu at 2.90 Å and 6 Ir at 3.35 Å.", "Formation energy: −1.005 eV per atom, from hcp Lu (space group P6_3/mmc) and fcc Ir (space group Fm-3m).", "Magnetism: no moments. No lower state came from starting with parallel spins.", "Band gap (optB88-vdW): none, so it is a metal. The density of states at the Fermi level, averaged over about 0.1 eV, is 0.38 per eV per atom."]}, "run_times": {"this_calculation": ["VASP, optB88-vdW single point, 3 runs (2 atoms, light settings): from 10 s (11×11×11 k-mesh) to 40 s (11×11×11 k-mesh, spin-polarised) on 16 vCPUs, summing to 66 s.", "The learned potential PET-OMat, finite-difference Hessian to precondition DFT's relaxation, 2 runs (2 atoms): 9 to 10 s each on 4 vCPUs (AMD EPYC).", "VASP, optB88-vdW relaxation, 2 runs (2 atoms, 3 steps): 40 s (1,372 k-points) and 56 s (2,916 k-points) on 16 vCPUs.", "VASP, optB88-vdW single point with band energies (2 atoms, 1,372 k-points, bands at 118 k-points): 18 s on 16 vCPUs (Intel Xeon).", "Together these used 49 vCPU-minutes."]}}